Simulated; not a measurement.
{"formula": "ScRu", "space_group": "Pm-3m", "property": "relaxed structure and ground state", "method": {"name": "LAK", "program": "VASP 6.6.1", "in_general": "The crystal is relaxed with density functional theory in VASP, a plane-wave PAW code, using LAK, a meta-GGA functional, with spin. DFT starts from a learned potential's guess (PET-MAD or PET-OMat) where that lies near the starting structure, and from the starting structure too where the guess goes far. A few collinear magnetic orders are tried wherever a moment survives, and the relaxation keeps the starting symmetry unless such an order lowers it. All this is at 0 K, for perfectly ordered crystals, without zero-point energy, spin–orbit coupling, a Hubbard U or long-range dispersion forces. VASP gives the energies, forces and stresses, and our own optimiser moves the atoms and the cell, with the stress corrected for the finite cutoff."}, "values": {"volume_Å3_per_atom": 17.04, "density_g_per_cm3": 7.12, "formation_energy_eV_per_atom": -0.599, "band_gap_eV": 0.0, "magnetic_order": "none"}, "structure": {"cell": {"a": 3.242}, "sites": [["Sc", "1a", 0, 0, 0], ["Ru", "1b", 0.5, 0.5, 0.5]], "relaxed_in": "LAK", "starting_structure": "a measured one from the Crystallography Open Database", "before_relaxation": {"space_group": "Pm-3m", "cell": {"a": 3.203}, "sites": [["Sc", "1a", 0, 0, 0], ["Ru", "1b", 0.5, 0.5, 0.5]]}}, "measured": ["Measured at an unlisted temperature: a = 3.203 Å (Transactions of the Metallurgical Society of AIME 224, 1082, 1962; COD 1523180). The relaxed volume is 3.7% larger."], "notes_on_the_results": {"notes": ["Relaxed ScRu: space group Pm-3m, 2 atoms in the primitive cell, 17.04 Å³ per atom, 7.12 g/cm³", "Neighbours: Sc has 8 Ru at 2.81 Å and 6 Sc at 3.24 Å. Ru has 8 Sc at 2.81 Å and 6 Ru at 3.24 Å.", "Formation energy: −0.599 eV per atom, from hcp Sc (space group P6_3/mmc, ferromagnetic in LAK, unlike the real metal) and hcp Ru (space group P6_3/mmc).", "Magnetism: no moments. No lower state came from starting with parallel spins. The first, coarse run had moments, which died in the relaxation.", "Band gap (LAK): none, so it is a metal. The density of states at the Fermi level, averaged over about 0.1 eV, is 0.73 per eV per atom."]}, "run_times": {"this_calculation": ["VASP, LAK single point, 3 runs (2 atoms, light settings): from 20 s (1,372 k-points) to 36 s (1,372 k-points, spin-polarised) on 4 vCPUs (AMD EPYC), summing to 77 s.", "The learned potential PET-OMat, finite-difference Hessian to precondition DFT's relaxation, 2 runs (2 atoms): 11 to 12 s each on 4 vCPUs (AMD EPYC).", "VASP, LAK relaxation, 2 runs (2 atoms, 3 steps): 1.8 min (1,458 k-points, spin-polarised) and 3.1 min (3,456 k-points) on 4 vCPUs (AMD EPYC).", "VASP, LAK single point with band energies (2 atoms, 1,372 k-points, bands at 140 k-points): 66 s on 4 vCPUs (AMD EPYC).", "Together these used 31 vCPU-minutes."]}}